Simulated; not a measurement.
{"formula": "C3H12N12O2", "space_group": "P-1", "property": "band gap", "method": {"name": "HSE06, without phonons or spin–orbit coupling, but for the values that name the coupling", "program": "dft", "known_error": "In our tests on crystals of molecules or rare-gas atoms, HSE06's gap was 2 to 4.6 eV narrower than our G₀W₀'s and 3.8 narrower than one measured band gap, though 0.3 above one edge of absorption."}, "notes": ["Coordinates of k are in the reciprocal axes of the conventional cell."], "values": {"band_gap_eV": 4.53, "gap_type": "indirect, but nearly direct", "valence_top_at": "zone-boundary point k = (0.5, 0, −0.5)", "conduction_bottom_at": "zone-boundary point k = (0.5, −0.5, 0)", "least_direct_gap_eV": 4.55, "least_direct_gap_at": "zone-boundary point k = (0.5, −0.5, 0)", "band_gap_with_spin_orbit_eV": 4.53}, "structure": {"cell": {"a": 6.708, "b": 7.832, "c": 10.4, "alpha": 102.53, "beta": 104.51, "gamma": 100.92}, "sites": [["C", "2i", 0.0343, 0.4931, 0.1843], ["C", "2i", 0.1746, 0.7158, 0.5054], ["C", "2i", 0.269, 0.0362, 0.6593], ["H", "2i", 0.0063, 0.6608, 0.4469], ["H", "2i", 0.0544, 0.746, 0.7725], ["H", "2i", 0.1861, 0.3732, 0.876], ["H", "2i", 0.2046, 0.7886, 0.0553], ["H", "2i", 0.2085, 0.6806, 0.603], ["H", "2i", 0.2085, 0.8711, 0.217], ["H", "2i", 0.2623, 0.2147, 0.1638], ["H", "2i", 0.2735, 0.6649, 0.4457], ["H", "2i", 0.3172, 0.2838, 0.335], ["H", "2i", 0.3404, 0.599, 0.1928], ["H", "2i", 0.3677, 0.4895, 0.7394], ["H", "2i", 0.4368, 0.6545, 0.8839], ["O", "2i", 0.2697, 0.0256, 0.9861], ["O", "2i", 0.4154, 0.2463, 0.9157], ["N", "2i", 0.0727, 0.3539, 0.232], ["N", "2i", 0.1411, 0.7643, 0.1305], ["N", "2i", 0.16, 0.4809, 0.8412], ["N", "2i", 0.1878, 0.6082, 0.162], ["N", "2i", 0.2299, 0.9113, 0.5369], ["N", "2i", 0.2325, 0.9741, 0.7657], ["N", "2i", 0.2739, 0.3197, 0.2456], ["N", "2i", 0.2608, -0.0024, 0.4428], ["N", "2i", 0.3085, 0.0863, 0.8911], ["N", "2i", 0.3135, 0.581, 0.7981], ["N", "2i", 0.3173, 0.1688, 0.5054], ["N", "2i", 0.3259, 0.2, 0.6397]], "relaxed_in": "r²SCAN+rVV10", "starting_structure": "a measured one from the Crystallography Open Database"}, "ground_state": {"method": "r²SCAN+rVV10", "program": "dft", "energy_above_hull_meV_per_atom": 367, "band_gap_eV": 3.41, "magnetic_order": "none"}, "notes_on_the_results": {"notes": ["Spin–orbit coupling doesn't change the gap in r²SCAN on this structure, and so is taken not to change HSE06's.", "The remaining notes are on the crystal's structure and ground state.", "Its volume ends 5% smaller than in the measured structure from which it began. The calculation leaves out thermal and zero-point expansion."]}, "run_times": {"this_property": ["HSE06 single point with band energies (58 atoms, 12 k-points, bands at 7 k-points): 18 s on 16 vCPUs (AMD EPYC 9R45).", "r²SCAN single point (58 atoms, 24 k-points): 14 s on 4 vCPUs (AMD EPYC 9R45).", "r²SCAN single point (58 atoms, 84 k-points): 23 s on 16 vCPUs (Intel Xeon).", "r²SCAN single point with band energies, 3 runs (58 atoms, 24 k-points): from 16 s (bands at 30 k-points) to 39 s (bands at 108 k-points) on 16 vCPUs (Intel Xeon), summing to 88 s.", "r²SCAN+SOC single point with band energies (58 atoms, 24 k-points, with a search for the band edges over many further k-points): 33 s on 16 vCPUs (Intel Xeon).", "Together these used 44 vCPU-minutes.", "Of these, the runs added for a study of the band edges with spin–orbit coupling (methods run: r²SCAN, r²SCAN+SOC) used 39 vCPU-minutes.", "A calculation may also rest on runs that weren't added for it."]}}